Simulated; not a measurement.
{"formula": "SrSe4Br6", "space_group": "P-1", "property": "orbital make-up of the electronic states", "method": {"name": "r²SCAN+rVV10, with Löwdin's projections of the states", "program": "our DFT code", "known_error": "In our tests on 61 crystals, our DFT code and VASP agreed within 0.05 eV on a centre and 1 point on a share nine times in ten, but another choice of orbitals often changes a share by 10 to 60% of itself, and typically moves a centre by 0.1 eV, or by 0.3 for an early metal's d and 0.7 for a metal's p."}, "notes": ["Our DFT code projects the states on free atoms' orbitals, made orthogonal by Löwdin's method, and our own script averages over energy, so counts and shares are approximate.", "A shell's centre is the mean energy of the middle 80% of its filled states, over all its element's atoms, and its marks are the means around their 10% and 90% points. Its count includes its share of the bonds, so a formally empty shell has one too.", "Energies are from the valence-band top, and states are counted down to −17 eV. A shell may have gaps between its marks, so its centre is a mean and needn't be a level. Weight in a distant band can pull a mark far out, and the centre too.", "The shares of the highest filled and the lowest empty state are means over any states that are degenerate with them. Those within 0.3 eV can differ, since a flatter band nearby can outweigh that state.", "The rest of the states lies in shells that aren't named, such as most elements' outer s, or in no orbital, as between the atoms. Most metals' empty p shells aren't projected on, so their neighbours' counts and shares take in part of that weight.", "The empty d shell of Sr is projected on for the shares, and not for the counts.", "The d shell of Sr is wide enough to take in part of the neighbours' states, so its weight in the filled states can be too high.", "These states are calculated without spin–orbit coupling, which would split Br 4p and Se 4p.", "The remaining notes are on the crystal's structure and ground state.", "The gap of a halide in r²SCAN+rVV10 is typically 25 to 35% too narrow, by our tests."], "caution": "The crystal's structure or ground state is in some doubt; see the notes after the results.", "structure": {"cell": {"a": 6.532, "b": 7.233, "c": 8.259, "alpha": 80.35, "beta": 63.31, "gamma": 86.07}, "sites": [["Sr", "1a", 0, 0, 0], ["Se", "2i", 0.0944, 0.5468, 0.6539], ["Se", "2i", 0.2251, 0.6182, 0.3144], ["Br", "2i", 0.1156, 0.1456, 0.278], ["Br", "2i", 0.2923, 0.6627, 0.9518], ["Br", "2i", 0.3697, 0.2292, 0.6374]], "relaxed_in": "r²SCAN+rVV10", "starting_structure": "a calculated one from the Alexandria database"}, "values": {"filled_shells": {"Se 4p": {"electrons_per_atom": 3.7, "centre_eV": null, "lower_mark_eV": null, "upper_mark_eV": -0.4}, "Br 4p": {"electrons_per_atom": 5.4, "centre_eV": -1.51, "lower_mark_eV": -3.5, "upper_mark_eV": -0.4}}, "shares_within_0.3_eV_of_the_valence_band_top_percent": {"Br 4p": 56, "Se 4p": 40, "Sr 4d": 1, "the rest": 3}, "shares_within_0.3_eV_of_the_conduction_band_bottom_percent": {"Se 4p": 52, "Br 4p": 39, "Sr 4d": 2, "the rest": 7}, "shares_of_the_highest_filled_state_percent": {"Se 4p": 54, "Br 4p": 43, "Sr 4d": 1, "the rest": 2}, "shares_of_the_lowest_empty_state_percent": {"Se 4p": 50, "Br 4p": 38, "Sr 4d": 5, "the rest": 8}}, "ground_state": {"method": "r²SCAN+rVV10", "program": "our DFT code", "energy_above_hull_meV_per_atom": 60, "magnetic_order": "none"}, "notes_on_the_results": {"notes": ["Part of Se 4p lies far down, among the s bands, which pull its lower mark down to −8.0 eV, and can pull its centre too, which comes out at −3.32 eV, so neither is given as a value.", "The remaining notes are on the crystal's structure and ground state.", "The crystal's relaxation moved far from the starting structure."]}, "run_times": {"this_property": ["Our DFT code, r²SCAN+rVV10 single point with density of states, 2 runs (11 atoms, 4×4×4 k-mesh, 576-point k-mesh for the density of states): 37 to 76 s each on 16 vCPUs (Intel Xeon).", "Of these, the runs added for the analysis of the shells (methods run: r²SCAN+rVV10) used 20 vCPU-minutes.", "Of these, the runs added for the analysis of the band edges (methods run: r²SCAN+rVV10) used 9.9 vCPU-minutes.", "A calculation may also rest on runs that weren't added for it."]}}